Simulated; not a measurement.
{"formula": "Ge3N4", "space_group": "P6_3/m", "property": "point defect", "of": {"defect": "interstitial Ge"}, "method": {"name": "HSE06 supercell at one k-point, with the atoms held where r²SCAN left them after a search in PBEsol, and corrected for its size", "program": "VASP 6.6.1, with our DFT code for the band gap and the permittivities, and pydefect 0.10.1 for the correction", "known_error": "This sort of defect wasn't checked systematically, but donors' levels deeper than 0.1 eV were 0.3 eV from measured ones on average, and anion vacancies' 0.5 eV."}, "notes": ["Charges from +4 to 0 were calculated, in a supercell of 84 atoms whose images lie 10.1 Å apart. There, at one mean-value k-point, away from Γ, VASP relaxed 16 defect structures with PBEsol, and then, with r²SCAN, the best at each charge that the defect held. A relaxation stops, often at its first step in the second functional, once it is predicted to gain under 4 meV more in the first or 8 meV in the second, and that gain is counted. One that runs out of steps may have up to 50 meV left. The size correction (after Kumagai and Oba) uses a static permittivity of 9.2 to 9.4 by axis.", "Each charge's spin was chosen in PBEsol, at a k-point that splits degenerate levels, so a higher one may be the true one. Only its likeliest places were calculated, so a lower one may have been missed. Only the nearest neighbours are listed, so longer bonds may be left out.", "The remaining notes are on the crystal's structure and ground state.", "The gap in r²SCAN is typically 20 to 30% too narrow, by our tests."], "caution": "Some of these results are doubtful; see the notes after them.", "structure": {"cell": {"a": 8.044, "c": 3.08}, "sites": [["Ge", "6h", 0.1714, 0.4063, 0.25], ["N", "2c", "1/3", "2/3", 0.25], ["N", "6h", 0.3306, 0.3028, 0.25]], "relaxed_in": "r²SCAN", "starting_structure": "a calculated one from the Materials Project"}, "values": {"host_band_gap_eV": 3.7, "stable_charges": [2, 1, 0], "further_charges_may_be_stable": true, "transition_levels": [{"charges": "+2/+1", "above_valence_band_eV": 2.26, "below_conduction_band_eV": 1.44}, {"charges": "+1/0", "above_valence_band_eV": 3.65, "below_conduction_band_eV": 0.05}]}, "ground_state": {"method": "r²SCAN", "program": "our DFT code", "energy_above_hull_meV_per_atom": 0, "magnetic_order": "none"}, "notes_on_the_results": {"notes": ["VASP then ran HSE06 on four of the defect's structures and on the perfect cell, with the atoms held. Those are the states that were stable in r²SCAN or might become so, and the hybrid hasn't tested any other charge. The valence-band top is the perfect cell's highest level, moved by r²SCAN's step from its k-point to the true top, and the gap of 3.7 eV is HSE06's by our DFT code.", "As the Fermi level rises through the gap, the defect's charge goes from +2 to +1, then 0. (+2/+1) lies 2.26 eV above the valence-band top and 1.44 eV below the conduction-band bottom. (+1/0) lies 3.65 eV above the valence-band top and 0.05 eV below the conduction-band bottom. No negative state was found to be stable in the gap.", "Counting from the valence-band top, the study from r²SCAN's energies, in the same gap, has (+2/+1) at 2.27 eV; (+1/0) at 3.61 eV.", "At a charge of +2, it has 6 N at 2.50 to 2.56 Å and 6 Ge at 3.01 to 3.05 Å. At a charge of +1, with one unpaired electron and 77% of the atoms' spin on one Ge, it has 6 N at 2.63 to 2.66 Å and 6 Ge at 3.02 Å. At a charge of 0, it has 6 N at 2.64 to 2.80 Å and 6 Ge at 2.95 to 3.02 Å.", "No run was made at a negative charge, since the search stops where PBEsol shows no level of the defect's own for more electrons, so such a state isn't ruled out.", "HSE06 often makes so wide a gap too narrow, by a few tenths of an eV or, in the widest, by over 2 eV, so levels may lie further from one edge or both than is given, and one just inside the true gap may be missed."]}, "run_times": {"this_property": ["Our DFT code, r²SCAN single point (14 atoms, 72 k-points): 7 s on 4 vCPUs (AMD EPYC).", "Our DFT code, HSE06 single point (14 atoms, 72 k-points): 19 s on 16 vCPUs (AMD EPYC).", "Our DFT code, r²SCAN single point with band energies (14 atoms, 160 k-points, bands at 4 k-points): 11 s on 4 vCPUs (AMD EPYC).", "Our DFT code, r²SCAN DFPT Γ-point phonons, permittivity and Born charges with their ground state (14 atoms, 144 k-points, further k-points of its own for the field's response): 40 s on 16 vCPUs (AMD EPYC).", "pydefect, finite-size charge corrections, 19 runs: 2 to 3 s each on 4 vCPUs (AMD EPYC), summing to 48 s.", "Its runs, timed or not, include those on the perfect crystal, and the semilocal search for the defect's structures."]}}